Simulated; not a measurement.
{"step": "Me-amd* + H2O* → HMe-amd* + OH*", "abbreviations": {"HMe-amd": "N,N'-dimethylacetamidine, C4H10N2", "Me-amd": "N,N'-dimethylacetamidinate, C4H9N2"}, "face": "Ru(10-15)", "about": "Part of a network of reactions for the thermal atomic layer deposition of Ru on itself. The slab was cut from the crystal at rev-vdW-DF2's lattice (a = 2.711, c = 4.276 Å), and is 7.2 Å thick, with its lowest 50% of atoms held. It has narrow (0001) terraces, between steps of both close-packed sorts. In rev-vdW-DF2's tests of this slab with Cl, CO and an adatom, a finer k-mesh than the energies' moved an energy of adsorption by up to 0.01 eV (0.6%), a wider cell (where the site was the same) by 0.01 eV (0.6%), and more held layers by 0.13 eV (7.0%), where the percentages are of those energies' mean size.", "method": "Plane-wave PAW DFT in our DFT code. rev-vdW-DF2 made the structures and vibrations, from starts that learned potentials proposed, and r²SCAN+rVV10, optB88-vdW and RPBE are single points on those structures. optB88-vdW is close kin to rev-vdW-DF2, so their agreement shows little, and RPBE has no dispersion, so it binds large fragments too weakly. A star marks what is adsorbed. Each fragment is alone in its cell on a clean face, where a film that grows is crowded and rough. Energies are electronic, with no zero-point energy unless they say so. The slab is Ru80, with its lowest 40 atoms held, in a cell of 1.35 nm² by 25 Å, with a dipole correction. Its k-mesh is 2×2 shifted for structures and 3×3 for energies, which are extrapolated from a Gaussian smearing of 0.2 eV. Each energy had a search for lower electronic states. rev-vdW-DF2's also tested for a magnet, and the other methods have spin only where it found one. Wavenumbers are with the slab held still, so by the reduced mass the stretch of a bond to one of its atoms is too low, by up to about half where that atom is much the lighter. Reactants and products are each at their lowest found, and apart, from runs that aren't among those timed here. Atoms count as bonded within 1.22 times the sum of their covalent radii plus 0.1 Å, and hollows of different stacking aren't told apart.", "search": "The learned potential PET-MAD began 18 scans and 40 guesses with the bonds half made, and refined the lowest, which it also tried at 24 other places. Another learned potential climbed from 32 copies of the lowest tops. DFT tried 2 of the lowest paths, and a lower one may exist. Moves between sites and conformers are taken to be faster than the step. One calculator jumped between all these structures, which is the likely cause of any warning on its trajectory's energy.", "known_errors": ["Against 15 barriers of small molecules on Ru, Rh, Ir and NiAl, derived from measurements (three are those of functionals that match molecular beams, one of them RPBE), the mean absolute error was 0.41 eV (46% of the mean size) in rev-vdW-DF2, 0.50 (55%) in r²SCAN+rVV10, 0.35 (39%) in optB88-vdW and 0.16 (18%) in RPBE. On average rev-vdW-DF2 put the 7 from the gas 0.56 eV (77%) too low, the 5 splittings on the surface 0.29 eV (31%) too low and the 3 recombinations 0.28 eV (22%) too high. In rev-vdW-DF2, 29 differences between them of over 0.2 eV (0.87 on average) were 58% off, and 86% had the right sign. So rev-vdW-DF2 missed our pass mark (0.2 eV and 25%, with differences under 50% off and 85% right in sign). RPBE met it. Trends between faces are barely tested. No measured case had a halogen, a precursor or a large ligand, or was on Mo or a silicide.", "A random 162 steps were searched again on PET-MAD alone, about three times as hard and from another seed. In rev-vdW-DF2 its top was over 0.1 eV lower (about 14% of a typical barrier) in 24, and that much higher in 11. Only 10 of the lower ones were converged saddles that lead to the products, and those were at most 0.5 eV lower.", "As a test of the program alone, VASP made r²SCAN+rVV10 single points on the same structures for 1099 steps of smaller fragments without spin. Its barriers differed from our DFT code's by a mean 0.004 eV (0.6% of their mean size), and by at most 0.03."], "outcome": "On the lowest proposed path DFT found no saddle, and its start relaxed straight to the products. The top is no stationary point: DFT relaxed it with its reacting coordinates held where PET-MAD's path was highest, and with springs on any other bond within the adsorbate that was about to part.", "top_above_the_reactants_eV": {"rev-vdW-DF2": 0.36, "r²SCAN+rVV10": 0.43, "optB88-vdW": 0.37, "RPBE": 0.51, "range": "0.15 eV, 36% of their mean size (0.07 eV without RPBE)"}, "reaction_energy_eV": {"rev-vdW-DF2": -0.43, "r²SCAN+rVV10": -0.41, "optB88-vdW": -0.39, "RPBE": -0.15, "range": "0.28 eV, 81% of their mean size (0.04 eV without RPBE)", "signs": "agree"}, "rates": {"about": "By transition-state theory, at kT/h over the highest in free energy of the top and the two sides, with no tunnelling, diffusion or count of equivalent paths. Where two fragments meet, a constant is per site, and is to be multiplied by both coverages. The adsorbate's atoms vibrate harmonically on a rigid slab, with imaginary modes and those under 50 cm⁻¹ raised to that, which understates the entropy of what is loosely bound.", "°C": [200, 300, 400], "forward": {"rev-vdW-DF2_zero_point_change_to_the_top_eV": -0.09, "rev-vdW-DF2_prefactor_over_the_top_at_300_°C_per_s": "1.6e+11", "log10_rate_constant_per_s": {"rev-vdW-DF2": [8.3, 8.8, 9.1], "r²SCAN+rVV10": [7.6, 8.2, 8.6], "optB88-vdW": [8.3, 8.8, 9.1], "RPBE": [6.8, 7.5, 8.1], "range": [1.5, 1.3, 1.0], "range_without_RPBE": [0.7, 0.6, 0.5]}}, "backward": {"rev-vdW-DF2_zero_point_change_to_the_top_eV": -0.15, "rev-vdW-DF2_prefactor_over_the_top_at_300_°C_per_s": "1.8e+13", "log10_rate_constant_per_s": {"rev-vdW-DF2": [6.4, 7.6, 8.5], "r²SCAN+rVV10": [5.8, 7.1, 8.1], "optB88-vdW": [6.7, 7.9, 8.8], "RPBE": [7.8, 8.8, 9.5], "range": [2.0, 1.7, 1.4], "range_without_RPBE": [0.9, 0.8, 0.7]}}}, "in_rev-vdW-DF2": {"apart": {"Me-amd*": "N to 1 Ru (×2)", "H2O*": "O to 1 Ru", "HMe-amd*": "N to 2 Ru; C to 1 Ru; N to 1 Ru", "OH*": "O to 2 Ru"}, "along_the_path": {"top": {"eV_against_the_top_on_the_structures_mesh": 0.0, "parting_O16–H17_Å": 1.13, "forming_N5–H17_Å": 1.4, "bonded": "N to 1 Ru (×2); C to 1 Ru; O to 1 Ru"}, "after": {"eV_against_the_top_on_the_structures_mesh": -0.35, "parting_O16–H17_Å": 1.9, "forming_N5–H17_Å": 1.04, "bonded": "N to 1 Ru (×2); C to 1 Ru; O to 1 Ru"}}, "at_the_top": {"bonds_to_the_slab_Å": {"N5–Ru(s)": [2.09], "C6–Ru(s)": [2.28], "N11–Ru(s)": [1.98], "O16–Ru(s)": [2.13]}, "own_bonds_Å": {"C1–N5": 1.47, "N5–C6": 1.4, "C6–C7": 1.51, "C6–N11": 1.39, "N11–C12": 1.46}, "bader_charge_e": -0.55, "bader_charges_e": {"C1": 0.32, "N5": -1.05, "C6": 0.68, "C7": 0.02, "N11": -1.0, "C12": 0.33, "O16": -1.12}, "work_function_eV": {"clean": 4.87, "with_it": 4.16}, "d_band_centre_of_the_bonded_atoms_when_clean_eV": -1.32, "largest_move_of_a_slab_atom_Å": 0.07, "wavenumbers_cm-1": "238i 56 61 110 115 146 160 170 185 211 239 246 302 321 372 386 440 481 543 592 726 744 861 962 991 1032 1053 1058 1085 1109 1132 1235 1240 1335 1344 1386 1394 1405 1413 1418 1420 1429 1431 1595 2886 2901 2905 2948 2963 2972 2975 3017 3028 3661", "structure_Å": "C1 0.00 0.00 2.49; H2 0.45 -0.89 2.03; H3 -0.07 -0.17 3.58; H4 0.65 0.86 2.31; N5 -1.33 0.30 1.96; C6 -2.28 -0.72 1.82; C7 -3.69 -0.41 2.25; H8 -4.42 -1.05 1.72; H9 -3.95 0.63 2.02; H10 -3.81 -0.57 3.33; N11 -1.88 -2.05 1.75; C12 -2.62 -3.06 2.50; H13 -2.66 -2.81 3.57; H14 -2.11 -4.03 2.39; H15 -3.65 -3.19 2.12; O16 -2.01 2.72 2.00; H17 -1.76 1.62 2.12; H18 -2.91 2.90 2.33; Ru(s) -1.62 0.28 -0.11; Ru(s) -1.26 -2.38 -0.09; Ru(s) -1.85 3.00 -0.10"}}, "notes": ["Another path has a saddle in rev-vdW-DF2, at +0.21 eV from this top."], "run_times": ["a search for a fragment's poses with the learned potential PET-MAD (95 atoms): 1,066 s on 16 vCPUs (Intel Xeon).", "a search for a step's saddles with the learned potential PET-MAD (98 atoms): 924 s on 16 vCPUs (AMD EPYC).", "rev-vdW-DF2 search for a saddle and its ends in our DFT code, with the learned potential PET-MAD choosing the steps, 2 runs (98 atoms): 208 to 1,400 s each on 16 vCPUs (AMD EPYC, Intel Xeon).", "rev-vdW-DF2 relaxation of a slab in our DFT code (80 atoms): 45 s on 16 vCPUs (AMD EPYC).", "rev-vdW-DF2 single point on a slab in our DFT code, with a search for lower electronic states, 3 runs (80 to 98 atoms): 31 to 1,608 s each on 16 vCPUs (AMD EPYC, Intel Xeon).", "r²SCAN+rVV10 single point on a slab in our DFT code, with a search for lower electronic states, 2 runs (80 to 98 atoms): 170 to 458 s each on 16 vCPUs (AMD EPYC, Intel Xeon).", "optB88-vdW single point on a slab in our DFT code, with a search for lower electronic states, 2 runs (80 to 98 atoms): 45 to 112 s each on 16 vCPUs (AMD EPYC).", "RPBE single point on a slab in our DFT code, with a search for lower electronic states, 2 runs (80 to 98 atoms): 39 to 66 s each on 16 vCPUs (AMD EPYC).", "searches for saddles and their ends with a learned potential, and not DFT (98 atoms): 15 s on one shared H100.", "rev-vdW-DF2 force constants of an adsorbate by finite differences in our DFT code, 3 runs (98 atoms): 739 to 1,159 s each on 16 vCPUs (AMD EPYC)."]}